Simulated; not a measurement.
{"film": "amorphous In–Sn oxide (In:Sn = 5:1)", "defect": "an oxygen vacancy", "series": "Oxygen vacancies in amorphous In–Sn oxide (In:Sn = 5:1), from site to site", "method": "Plane-wave PAW DFT in our DFT code, at the one k-point (¼, ¼, ¼) and at the film's own fixed lattice. r²SCAN found the structures, with the middle of a smooth cutoff at 330 eV in the searches and then at 540 eV. HSE06, DD-PBE0 and HISS are single points at those structures, at 510 eV. DD-PBE0 has 1/ε∞ = 0.242 of exact exchange, by the film's calculated ε∞, and HISS is a double range-separated hybrid. An even number of electrons was relaxed without spin, and then tested for a lower magnetic state in r²SCAN, but in the hybrids only at saddles with a narrow gap. \"HSE06, relaxed\" is no single point, but has each structure converged again in HSE06. At each charge DFT relaxed starting structures about the site, and for a full shell that stayed there a learned potential proposed more. The lowest form at the site was taken, which needn't be the lowest in the cell. Where hops were searched, it then settled, step by step, into any lower minimum that it reaches with its electrons kept, either over less than 0.2 eV or, if that minimum is no hop away, by a way no higher than its lowest hop. Values are for the settled form unless they say otherwise. A vacancy lies at that O site of the perfect film which is left over when all O are matched to those by the least movement, so it can move while trapped electrons stay on some of the same metals. An ionised one often settles at another site, and its main level then includes that move. Annealing, which wasn't done, would let an ionised one find lower sites and the glass close up further about it, and so raise its levels. Where no other start held two electrons, some moved metals or an O by 1 to 3 Å to make room for them, and how fast such a form arises is unknown. A formation energy has the Fermi level at the conduction edge, counts O from ½O₂ and H from ½H₂ at rest, and has Kumagai and Oba's correction for a charge's images. A level (q/q′) is the Fermi level at which those charges tie. Levels are counted from the same method's conduction edge in the perfect cell, with its atoms at rest, so a negative one is in the gap and a positive one in the band. That edge is at Γ, from a 2×2×2 mesh. Electrons that spread over more than a quarter of the atoms are the band's, and give no value. Atoms' shares and charges, lengths and harmonic wavenumbers are r²SCAN's. A free energy adds the ideal gas and three modes for each atom that comes or goes, and no other change in the film's vibrations or edges. To see whether the glass itself had relaxed, each full shell's form was undone, with any missing O put back in the best of up to 25 holes. A form one hop away wasn't, and may include such a gain. It's the end of one of the lowest few hops, and others may end lower. A metal counts as bonded to O and to H within 2.65 and 2.45 Å for In and 2.6 and 2.35 Å for Sn. A bond to O is broken or made if it passes that by 0.15 Å on both sides. Coordinates are in Å from the O, the vacant site, the H or the middle of two H.", "film's_making": "The film is modelled by 6 cubic and periodic cells of 155 atoms, with no surface and no hydrogen of their own. They're fully oxidised (In at +3, Sn at +4), so no cation dopes them, and they have no carriers. A learned potential cooled each from a melt, at 30 K/ps from 1,900 to 700 K, at no pressure. Its cations began mixed at random, and cells so small can't show whether they would separate. 3 more of this film's cells were dropped for beginning to crystallise. r²SCAN relaxed the cells to zero pressure, though a cube keeps a shear stress, mostly of 1 to 2 GPa, and aged them: it put a vacancy (neutral, and +2) or a proton at each O, or a hydride beside each metal atom, relaxed, undid that and relaxed again, and kept forms that were over 0.04 eV lower with no O–O or metal–metal bond. A wider search can still find lower ones. A sputtered or ALD film isn't made so, and its structure may differ.", "known_errors": "A random sample of defects was repeated, across some tens of amorphous oxides of In or Sn with various other cations. At the same structures, 34 r²SCAN levels differed in VASP by 0.03 eV, and 70 formation energies by 0.05 (root mean squares; 2 and 4% of the gap). From each method's conduction edge, 136 levels lay on average 0.53 eV higher in r²SCAN than in the RPA with G₀W₀'s edge, and 0.38 higher in HSE06 (20 and 14% of G₀W₀'s gap). DD-PBE0's and HISS's differed from the RPA's by 2 and 4% of it (root mean squares), though their gaps are 19 and 23% wider. None of those was a one-electron level, or that of a hydroxyl's own search. The following tests are of the same methods in amorphous In–Ga–Zn oxides, and not in this film. At 34 sites r²SCAN's search was repeated with twice the effort and another seed. Of their 60 forms, 49 kept their energy within 0.05 eV. Seven came out lower, by up to 0.4 eV (about 30% of r²SCAN's gap), and four higher, by up to 0.75. Forms in five compositions were relaxed again in cells eight times as large, in r²SCAN at the lower cutoff and with no new search. Some bare vacancies then gave their electrons to the band, and fell by 0.4 to 1.5 eV (30% of r²SCAN's gap or more), so the small cell can hold forms that a film wouldn't. They were all three neutral ones whose filled level lay within 0.3 eV of the conduction edge, three of 13 from there to 0.7, and seven of nine at +1 within 0.6, but none of 13 deeper forms. With electrons kept at the defect, 39 levels moved by 0.05 eV (root mean square; 4% of that gap), and 81 formation energies by 0.06, but 20 others, in which more than five atoms move over 0.5 Å, by 0.18 (15%). Where the ionised vacancy barely stays at its site, how far it settles depends on the search. ", "lab_check": "Nothing that this method gives for defects in this film has been checked against measurements. Against six measured amorphous oxides with Sn or Mg, HSE06's gaps were on average 31% too narrow, and HISS's and DD-PBE0's 12 and 15% off (root mean squares). What follows is of the same method in oxides of In, Ga and Zn alone. We found no measured thermodynamic level or formation energy of this defect in an amorphous film, so those and their trends with composition are unchecked. In crystalline ZnO, each method makes the vacancy deep, with no stable +1 charge, as is observed. Its filled level's depth there was 32% (1.0 eV) less than its absorption peak's energy in HSE06, which misses our bar of 0.8 eV, and 9 to 11% less in DD-PBE0 and HISS. With no bar set, 53 neutral vacancies' filled levels in amorphous InGaZnO₄ were compared with the mean optical depths of states in two sorts of transistor, which were put down to vacancies only by comparison with DFT. On average HSE06's were 17 and 31% too shallow, DD-PBE0's 36 and 13% too deep, and HISS's within 15%. HSE06's gap of amorphous InGaZnO₄ is 21% under measured ones, and DD-PBE0's and HISS's are 8 to 9% over.", "cell": {"atoms": "In50 Sn10 O95", "side_Å": 12.59, "film's_density_g/cm³": 6.92}, "site": "cell 2, site 95 (In2Sn), an O that was chosen at random, apart from its cell's others", "that_O_in_the_perfect_film": {"its_metals_(and_how_many_O_each_has)": "Sn at 1.99 Å (5 O), In at 2.10 Å (6 O), In at 2.43 Å (5 O)", "Bader_charge_e": -1.28, "electron's_potential_energy_over_the_mean_at_O_eV": 0.3, "atoms_within_3.5_Å_xyz": "O 0.00 0.00 0.00; Sn -1.13 -1.37 0.90; In 2.04 -0.27 0.42; In -1.81 0.70 -1.46; O -2.71 -0.26 0.15; O -0.79 2.46 -1.05; O -0.52 -2.76 -0.42; O -0.35 -0.89 2.74; O 2.20 -1.60 -1.27; O 2.30 1.90 -0.36; O -1.04 -0.70 -2.81; In 1.09 -0.80 -2.82; O 0.53 2.31 2.32; O 2.06 -2.27 1.44; In -0.70 3.28 0.89"}, "cell's_gap_eV": {"r²SCAN": 0.84, "HSE06": 1.75, "DD-PBE0": 2.36, "HISS": 2.68, "HSE06, relaxed": 1.82}, "calculated_static_permittivity_in_the_correction": 17.0, "charges": [{"charge": "+2", "starting_structures": "29", "film's_change": {"furthest_move": "O by 1.58 Å", "move_over_0.5_Å": "11 O and 4 In", "bonds_broken": "10 In–O", "bonds_made": "13 In–O"}, "atoms_within_3.5_Å_xyz": "O 0.25 -0.21 1.53; Sn -1.12 -1.46 0.82; In 2.17 -0.42 0.61; O -2.51 -0.58 -0.25; O -0.19 -2.71 -0.39; O -1.24 2.25 -1.05; O 2.14 1.78 -0.34; O 2.29 -1.47 -1.17; O -0.96 -0.91 -2.83; In 1.17 -0.91 -2.77; In -2.33 0.64 -2.03; In -0.83 3.21 0.91; O 0.53 2.45 2.35; O 1.48 1.20 -2.93", "formation_energy_eV": {"r²SCAN": 0.93, "HSE06": 0.73, "DD-PBE0": 1.29, "HISS": 1.58, "HSE06, relaxed": 0.86}, "of_which_the_images'_correction_in_r²SCAN_eV": 0.25}, {"charge": "+1", "starting_structures": "3, of which 3 gave electrons to the conduction band", "no_form": "r²SCAN found none here, and the hybrids weren't tried."}, {"charge": "0", "starting_structures": "35, of which 9 gave electrons to the conduction band", "trapped_electrons": {"of_the_highest_filled_level": "Sn with 4 O has 21% (and gains 0.74 e), In with 5 O has 12% (and gains 0.31 e)", "closest_of_those_metals": "Sn–In at 3.05 Å, against 3.39 in the perfect film"}, "film's_change": {"furthest_move": "In by 0.61 Å", "move_over_0.5_Å": "1 In"}, "atoms_within_3.5_Å_xyz": "Sn -0.92 -1.16 0.78; In 2.00 -0.33 0.51; O -2.52 -0.07 -0.03; O -0.90 2.31 -1.06; O -0.44 -2.67 -0.53; O 2.19 1.82 -0.32; O 2.17 -1.55 -1.25; O -0.33 -0.90 2.86; In -2.19 0.80 -1.93; O -1.03 -0.69 -2.87; In 1.10 -0.81 -2.86; O 0.48 2.24 2.32; In -0.75 3.24 0.88; O 2.09 -2.33 1.48", "trapped_electrons'_Kohn–Sham_level_eV": {"r²SCAN": -0.17, "HSE06": -0.63, "DD-PBE0": -1.21, "HISS": -1.13, "HSE06, relaxed": -0.76}, "formation_energy_eV": {"r²SCAN": 2.79, "HSE06": 2.63, "DD-PBE0": 2.63, "HISS": 3.13, "HSE06, relaxed": 2.63}}], "level_(+2/0)_from_the_conduction_edge_eV": {"r²SCAN": 0.93, "HSE06": 0.95, "DD-PBE0": 0.67, "HISS": 0.78, "HSE06, relaxed": 0.88}, "stable_charge_at_the_conduction_edge,_before_any_hop": {"r²SCAN": "+2", "HSE06": "+2", "DD-PBE0": "+2", "HISS": "+2", "HSE06, relaxed": "+2"}, "those_methods_agree_on_it": true, "notes": ["At charge +2, the film doesn't go back once the defect is undone, but in r²SCAN stays 0.07 eV over where it began.", "At charge 0, in r²SCAN, the highest filled level lies over the conduction edge or within 0.3 eV of it, so in a larger cell the band may take its electrons.", "At charge 0, r²SCAN's search found a way under 0.2 eV high on which it gives electrons to the conduction band."], "note_on_the_runs": "A run of rough relaxations has up to four, with the time of all and the steps of the longest.", "run_times": ["rough r²SCAN relaxations of a search, in our DFT code, 36 runs (154 to 155 atoms): 47 to 2,333 s each on 4 vCPUs (AMD EPYC, AMD EPYC 9755, Intel Xeon).", "relaxations with a learned potential, and not DFT, 2 runs (154 atoms): 7 to 10 s each on one shared H100.", "r²SCAN relaxation and single point, in our DFT code, 4 runs (154 to 155 atoms): 148 to 245 s each on 8 vCPUs (AMD EPYC, AMD EPYC 9755).", "single points in HSE06, DD-PBE0, HISS, with the search for lower states, in our DFT code, 3 runs (154 to 155 atoms): 38 to 45 s each on one H100.", "HSE06 relaxation and single point, in our DFT code, 3 runs (154 to 155 atoms): 20 to 39 s each on one H100.", "the molecule O₂ in each method, in our DFT code (2 atoms): 290 s on 8 vCPUs (AMD EPYC).", "r²SCAN force constants by finite differences, in our DFT code (155 atoms): 300 s on 8 vCPUs (AMD EPYC 9755).", "single points in r²SCAN, HSE06, DD-PBE0, HISS, with the search for lower states, in our DFT code (155 atoms): 3,562 s on 32 vCPUs (AMD EPYC 9755).", "single points in HSE06, with the search for lower states, in our DFT code (155 atoms): 1,175 s on 32 vCPUs (AMD EPYC 9755)."]}